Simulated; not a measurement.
{"formula": "Cs2Br5Cl12", "space_group": "C2/m", "property": "effective masses", "method": {"name": "r²SCAN+rVV10 without spin–orbit coupling or phonons, as the bare bands' conductivity masses, averaged over each edge's carriers at 300 K", "program": "The DFT code and BoltzTraP2 26.3.1"}, "notes": ["A carrier's mass is the harmonic mean over directions.", "The distance to the next band is the least at one k-point, among the states within 0.1 eV of the edge.", "The moments are held in their order, which a real crystal may have lost at 300 K. Another order, even of nearly the same energy, can halve or double a heavy mass.", "Values are capped at 50 mₑ. A heavier mass is only rough, and the interpolation's noise can make it far too light.", "The remaining notes are on the crystal's structure and ground state.", "DFT overbinds the Cl₃⁻ ion. In our test of the free ion, Cl⁻ and Cl₂ bind by 1.07 eV in CCSD(T), but by 1.50 in r²SCAN and 1.29 in HSE06. So a crystal that holds it can seem more stable than it is, by about that difference for each ion. In our tests on three salts of Br₃⁻ and I₃⁻, which are measured from the solid halogens, r²SCAN and HSE06 differed by under 0.1 eV, against 0.6 to 0.7 for those of F₃⁻.", "r²SCAN+rVV10 can choose the wrong magnetic order, or give one to a crystal that really has none."], "caution": "Some of these results are doubtful; see the notes after them.", "structure": {"cell": {"a": 11.103, "b": 12.783, "c": 8.986, "beta": 110.83}, "sites": [["Cs", "4g", 0, 0.221, 0], ["Br", "2c", 0, 0, 0.5], ["Br", "4i", 0.0973, 0, 0.2902], ["Br", "4i", 0.406, 0, 0.1691], ["Cl", "4i", 0.2049, 0, 0.9638], ["Cl", "4i", 0.3912, 0, 0.5966], ["Cl", "8j", 0.1721, 0.2835, 0.7223], ["Cl", "8j", 0.2299, 0.3405, 0.3335]], "relaxed_in": "r²SCAN+rVV10", "starting_structure": "a calculated one from the Alexandria database"}, "values": {"electron_mass_mₑ": 7.7, "electron_masses_by_direction_mₑ": {"at 18° from the normal to the bc plane": 3.0, "at 18° from c": 22, "along b": "over 50"}, "electron_density_of_states_mass_mₑ": 7.3, "effective_density_of_conduction_states_at_300_K_per_cm3": 5e+20, "distance_to_the_next_conduction_band_of_its_spin_eV": 2.36, "hole_mass_mₑ": 13, "hole_masses_by_direction_mₑ": {"along b": 9.4, "along a": 10, "normal to the ab plane": 32}, "hole_density_of_states_mass_mₑ": 12, "effective_density_of_valence_states_at_300_K_per_cm3": 1.1e+21, "distance_to_the_next_valence_band_of_its_spin_eV": 0.0}, "ground_state": {"method": "r²SCAN+rVV10", "program": "dft", "energy_above_hull_meV_per_atom": 71, "magnetic_order": "antiferromagnetic"}, "notes_on_the_results": {"notes": ["Electrons: 3.01 mₑ at 18° from the normal to the bc plane, 22.0 at 18° from c and 87 along b, with a harmonic mean of 7.71. Their density-of-states mass, with all bands and valleys, is 7.32 mₑ. At the edge's own wavevector, the next band of its spin lies 2.67 eV higher. Among the states within 0.1 eV of the edge, that vertical distance falls to about 2.36 eV.", "The gap of these bands, 0.21 eV, is well under HSE06's, 0.68, so their edges may be other states than the real ones, or have other shapes.", "The magnetic cell is twice as large as the crystal's primitive cell. That folds the bands, so the next band can be the same one, brought from another wavevector.", "A check of the slopes at some points suggests that the interpolation makes the holes about 11% too heavy.", "The remaining notes are on the crystal's structure and ground state.", "The crystal's relaxation moved far from the starting structure.", "In r²SCAN+rVV10, a gap as narrow as this crystal's is often half the real one, or less."], "on_the_method": {"known_error": "We have no test on magnets or on bands as narrow as its electrons' and holes', whose masses depend strongly on the functional, and whose real carriers often hop as small polarons."}}, "run_times": {"this_property": ["r²SCAN+rVV10 single point with band energies, 8 runs (38 atoms, 96 k-points, spin-polarised): from 1.7 min (bands at 1 k-point) to 5.3 min (bands at 124 k-points) on 16 vCPUs (Intel Xeon), summing to 33 min.", "BoltzTraP2, band interpolation and Boltzmann transport (38 atoms, 30 bands, 378 irreducible k-points): 5 s on 4 vCPUs (AMD EPYC).", "Together these used 8.9 vCPU-hours."]}}